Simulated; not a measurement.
{"formula": "Pd3S", "space_group": "Cmcm", "property": "core-level shift in X-ray photoemission", "of": {"line": "Pd 3d", "reference": "palladium, in space group 225"}, "method": {"name": "r²SCAN without spin–orbit coupling, with a core electron lifted to the Fermi level on one atom in a supercell of 32 atoms, and the valence electrons relaxed (ΔSCF). Our own script subtracts the reference crystal's result", "program": "VASP 6.6.1", "known_error": "In our tests on 43 lines of metals it missed the measured shifts by 0.3 eV on average, and Pd's and Pt's in intermetallics were about 0.6 too high."}, "notes": ["The sites of Pd are numbered as the structure lists them, and a value without a site is the mean over its atoms.", "A positive shift is a higher binding energy than the reference's. The initial-state part is from the level's depth in the ground state, and the screening part is positive where the hole is screened less well than in the reference. Satellites, vibrations and surfaces are left out.", "The level's depth is from the crystal's own cell, and the screening part from two runs of the supercell with the same settings, with the hole and without. There the hole's atom is a species of its own, and the others may have softer PAW files.", "The reference was calculated at its measured structure."], "values": {"binding_energy_from_the_fermi_level_eV": 335.71, "binding_energy_shift_eV": 0.63, "initial_state_part_eV": 0.09, "screening_part_eV": 0.54, "binding_energy_from_the_fermi_level_by_site_eV": {"Pd1": 336.05, "Pd2": 335.55}, "binding_energy_shift_by_site_eV": {"Pd1": 0.97, "Pd2": 0.47}, "initial_state_part_by_site_eV": {"Pd1": 0.4, "Pd2": -0.06}, "screening_part_by_site_eV": {"Pd1": 0.57, "Pd2": 0.52}, "counted_from": "the Fermi level", "reference_counted_from": "the Fermi level"}, "structure": {"cell": {"a": 7.357, "b": 5.353, "c": 6.41}, "sites": [["Pd", "4a", 0, 0, 0], ["Pd", "8g", 0.1942, 0.3451, 0.25], ["S", "4c", 0, 0.6918, 0.25]], "relaxed_in": "r²SCAN", "starting_structure": "a calculated one from the Materials Project"}, "ground_state": {"method": "r²SCAN", "program": "our DFT code", "energy_above_hull_meV_per_atom": 0, "magnetic_order": "none"}, "run_times": {"this_property": ["VASP, r²SCAN ground state with its core levels, 2 runs: 15 s (1 atom, 24×24×24 k-mesh) and 99 s (8 atoms, 648 k-points) on 16 vCPUs.", "VASP, r²SCAN ΔSCF core-level binding energy from a ground state and a core-hole run, 3 runs (4×4×4 k-mesh): from 4.9 min (27 atoms) to 14 min (32 atoms) on 16 vCPUs, summing to 29 min.", "Together these used 8.3 vCPU-hours.", "Its runs, timed or not, include those on its reference."]}}